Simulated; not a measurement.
{"material": "amorphous SiO₂/largely crystalline HfO₂ with an oxide layer of 75% Po and 25% La", "family": "dipole layers between amorphous silica and largely crystalline hafnia", "design": {"dopant": "La", "codopant": "Po", "share": 75}, "added_cations_1e14_per_cm2": {"La": 1.81, "Po": 5.44}, "method": "Learned potentials made this structure. NEP89 quenched the two films, and PET-MAD relaxed them, and then, with every mass set to 25 u, melted the middle of the stack at 5000 K, held it at 3200 K for 4.5 ps, cooled it to 1400 K in 9 ps and then to 100 K, and relaxed it. r²SCAN at 500 eV (PAW, Γ point, dipole correction) then relaxed it for up to 12 steps, towards 0.12 eV/Å. Atoms tagged 0 stayed where the potentials put them, and those tagged 2 moved as one body. The undoped stacks' and crystalline oxides' values were calculated beforehand in the DFT code, with the same PAW files. A threshold shift is the vacuum step of a blank, which is the same stack with a layer of HfO₂, less this stack's.", "check_against_measurements": "This method missed its check: for six elements, differences between mean shifts were 0.32 V off, where 0.25 was allowed and predicting no change gives 0.44. That supports a large change's direction, and not its size. The other quantities are unchecked. No measured shift was compared for Po.", "limits": "There is no silicon channel, gate metal or fixed charge, and the layer was put at the interface by hand. The potentials have no explicit long-range electrostatics. PET-MAD's energies favour large dipoles more than r²SCAN's do, so it probably exaggerates differences between layers. The slab's free faces can set its gap. The melt's height is fixed by an assumed volume for each oxide, which the added thickness mostly repeats.", "note": "This is one small glass. Its step scatters from glass to glass by 0.6 to 1.2 V, depending on the layer, so only the mean of many is a prediction. A state's shares are as the DFT code divides it among the atoms, and another division would give other shares.", "zero_of_the_shifts": "The blank only adds HfO₂ to HfO₂, which should shift nothing, yet its vacuum step lies 0.26 ± 0.05 V from that of the stack with no layer, for an unknown cause. So the zero of these shifts is unsure by about that much, and those from the blank were mostly more negative than the measured ones.", "threshold_shift_of_all_cells_V": {"mean": -0.697, "standard_error": 0.066, "cells": 127, "mean_from_the_stack_with_no_layer": -0.438}, "r2SCAN": {"vacuum_step_hafnia_less_silica_eV": -1.429, "slab_gap_eV": 3.251, "highest_filled_state_shares": {"O": 0.89, "Si": 0.02, "Hf": 0.01, "Po": 0.08, "La": 0.0}, "lowest_empty_state_shares": {"O": 0.49, "Si": 0.02, "Hf": 0.02, "Po": 0.46, "La": 0.01}, "threshold_shift_V": -0.215, "largest_force_left_eV_per_angstrom": 0.173, "dopants": {"La": {"effective_coordination_number": 5.5, "oxygen_bond_angstrom": 2.414, "share_of_its_oxygens_on_Si": 0.08, "share_of_its_oxygens_on_Hf": 0.58}, "Po": {"effective_coordination_number": 3.74, "oxygen_bond_angstrom": 2.095, "share_of_its_oxygens_on_Si": 0.5, "share_of_its_oxygens_on_Hf": 0.3}}, "Si_O_Si_bridges": 42, "oxygens_on_one_Si": 12, "O_O_bonds": 0}, "structure_from_the_learned_potentials": {"cell_angstrom": [10.5, 10.5, 29.0], "elements": "O O O O O O Si Si Si O O O Si O Si Si Si Si O O O O O Si O O O Si O O Si O O O Si O O O Si O O Si O O O O O Si Si O Si O O O O O Si O O Si O Si O Si Si Si O O Si O O O O Hf Hf O Hf Hf O O Hf O O O Hf O O O O O O O Hf O Hf O O O O O Hf Hf O O O Hf Hf Hf O Hf O Hf O O O Hf O Hf O O O O O Hf O O O O O Hf O O Hf O Hf O O O Hf O O Hf Hf O O Po O Po O Po O O O O O O O O La Po Po O O O Po La O", "tags": "11001100000011010001100001110101101101101100000100001011100001010101011112222112122221212122212121222122211211112112121221211112221211111111221211111111111111111111111", "positions_angstrom": [[1.347, 6.652, 10.987], [2.894, 4.205, 12.938], [2.245, 6.961, 5.792], [9.739, 0.756, 5.006], [1.26, 1.258, 11.035], [7.56, 10.109, 9.646], [4.377, 3.445, 6.574], [8.325, 4.834, 6.354], [2.793, 5.748, 6.721], [3.972, 4.904, 5.942], [1.731, 2.239, 8.644], [9.006, 8.667, 5.334], [5.533, 10.187, 12.099], [6.949, 8.582, 14.945], [6.05, 4.673, 8.582], [8.218, 9.827, 11.13], [5.438, 9.182, 6.41], [8.047, 7.608, 6.131], [8.058, 1.578, 6.777], [5.155, 10.425, 10.51], [3.559, 7.82, 10.348], [2.16, 9.079, 7.543], [0.265, 2.458, 6.582], [9.608, 6.411, 8.365], [4.755, 3.789, 8.134], [6.837, 3.914, 9.793], [3.549, 5.81, 15.402], [0.683, 10.259, 11.028], [3.973, 8.956, 5.735], [10.025, 5.584, 12.398], [6.451, 1.424, 6.654], [5.306, 8.641, 12.564], [3.233, 2.8, 10.788], [10.213, 9.863, 7.213], [0.258, 5.451, 10.948], [0.847, 3.958, 10.594], [1.187, 9.284, 5.136], [5.562, 6.143, 9.101], [8.434, 8.24, 15.594], [9.506, 5.06, 7.467], [9.621, 5.876, 9.873], [3.77, 4.107, 11.567], [5.422, 9.258, 8.053], [1.712, 4.614, 7.193], [3.032, 2.526, 6.46], [6.487, 8.022, 6.004], [5.645, 2.652, 5.942], [4.02, 6.49, 9.498], [9.346, 2.083, 5.916], [3.34, 6.514, 8.033], [2.411, 8.58, 6.007], [6.914, 4.845, 7.201], [9.073, 2.041, 15.046], [8.411, 7.38, 7.74], [0.566, 9.595, 9.589], [5.325, 7.053, 20.372], [1.728, 2.594, 10.244], [0.404, 7.352, 8.136], [8.251, 6.157, 5.417], [1.647, 2.975, 7.215], [6.047, 0.08, 5.851], [2.425, 7.742, 11.541], [5.942, 1.275, 8.187], [6.801, 4.38, 11.372], [10.173, 9.781, 5.592], [6.012, 10.392, 9.109], [8.738, 3.546, 5.433], [4.812, 0.744, 13.082], [0.667, 8.96, 8.157], [7.78, 3.854, 12.527], [1.646, 9.187, 11.829], [8.9, 9.628, 16.41], [1.833, 0.371, 16.374], [1.883, 4.555, 22.462], [8.88, 4.548, 22.468], [0.131, 0.413, 22.17], [0.136, 7.138, 23.563], [6.96, 8.349, 19.922], [5.313, 9.624, 20.278], [7.134, 5.664, 22.183], [8.907, 0.139, 18.415], [7.134, 0.414, 22.177], [5.386, 5.994, 23.994], [0.116, 3.135, 21.979], [3.632, 1.885, 23.563], [8.864, 9.287, 20.23], [1.881, 0.745, 23.98], [1.849, 4.228, 20.287], [5.38, 3.183, 23.947], [1.983, 7.087, 19.769], [1.891, 8.438, 23.926], [3.65, 8.387, 21.975], [0.127, 1.886, 23.562], [0.218, 9.63, 18.418], [3.641, 7.14, 23.562], [5.203, 0.039, 16.25], [8.887, 8.435, 23.94], [7.017, 4.298, 18.27], [1.887, 5.998, 23.986], [1.875, 3.185, 23.929], [5.386, 9.8, 22.458], [0.306, 8.233, 19.868], [8.883, 0.74, 23.988], [3.636, 0.414, 22.168], [5.391, 8.436, 23.938], [7.212, 3.037, 19.854], [5.212, 0.298, 18.384], [5.386, 4.549, 22.471], [3.122, 9.663, 14.414], [3.582, 2.991, 19.764], [8.76, 1.692, 19.783], [5.45, 5.65, 18.894], [5.378, 0.74, 23.986], [5.58, 1.827, 19.666], [10.108, 6.817, 18.707], [7.13, 1.886, 23.57], [3.574, 1.635, 18.168], [8.882, 9.799, 22.461], [3.848, 4.384, 18.38], [8.889, 5.993, 23.992], [3.64, 3.136, 21.982], [1.349, 3.965, 15.623], [3.638, 5.662, 22.178], [1.901, 0.383, 18.494], [0.046, 1.671, 17.954], [5.416, 4.277, 20.408], [8.898, 4.29, 20.31], [8.874, 3.183, 23.946], [7.128, 3.133, 21.985], [1.884, 9.804, 22.455], [7.017, 9.698, 18.424], [0.133, 5.661, 22.177], [3.656, 8.185, 19.823], [4.127, 6.99, 18.161], [0.128, 3.051, 19.796], [8.353, 6.892, 16.445], [7.276, 6.734, 18.838], [3.005, 7.206, 12.976], [8.747, 5.584, 17.926], [3.563, 9.619, 18.369], [0.13, 8.386, 21.977], [7.139, 7.14, 23.569], [10.286, 3.02, 16.381], [7.14, 8.384, 21.98], [8.472, 8.224, 11.272], [4.983, 7.723, 14.411], [7.603, 1.397, 17.298], [3.956, 1.025, 14.969], [6.08, 6.136, 13.933], [1.151, 9.342, 15.128], [7.158, 10.433, 12.207], [1.93, 9.591, 20.33], [7.058, 5.99, 11.263], [3.569, 5.301, 10.505], [1.53, 7.665, 16.101], [9.502, 8.125, 14.36], [5.946, 2.254, 15.069], [9.653, 10.472, 11.521], [7.126, 4.154, 14.698], [7.463, 0.761, 15.375], [8.282, 6.792, 12.698], [1.784, 1.788, 19.937], [8.889, 4.406, 16.213], [0.01, 4.232, 18.131], [1.991, 5.527, 14.233], [2.07, 5.816, 17.772], [5.32, 3.973, 11.953]]}, "structure_after_r2SCAN": {"cell_angstrom": [10.5, 10.5, 29.0], "elements": "O O O O O O Si Si Si O O O Si O Si Si Si Si O O O O O Si O O O Si O O Si O O O Si O O O Si O O Si O O O O O Si Si O Si O O O O O Si O O Si O Si O Si Si Si O O Si O O O O Hf Hf O Hf Hf O O Hf O O O Hf O O O O O O O Hf O Hf O O O O O Hf Hf O O O Hf Hf Hf O Hf O Hf O O O Hf O Hf O O O O O Hf O O O O O Hf O O Hf O Hf O O O Hf O O Hf Hf O O Po O Po O Po O O O O O O O O La Po Po O O O Po La O", "tags": "11001100000011010001100001110101101101101100000100001011100001010101011112222112122221212122212121222122211211112112121221211112221211111111221211111111111111111111111", "positions_angstrom": [[1.33, 6.675, 10.908], [2.844, 4.188, 12.892], [2.245, 6.961, 5.792], [9.739, 0.756, 5.006], [1.188, 1.284, 11.022], [7.531, 10.093, 9.649], [4.377, 3.445, 6.574], [8.325, 4.834, 6.354], [2.793, 5.748, 6.721], [3.972, 4.904, 5.942], [1.731, 2.239, 8.644], [9.006, 8.667, 5.334], [5.454, 10.255, 12.036], [6.635, 8.86, 14.908], [6.05, 4.673, 8.582], [8.169, 9.791, 11.138], [5.438, 9.182, 6.41], [8.047, 7.608, 6.131], [8.058, 1.578, 6.777], [5.104, 10.486, 10.454], [3.548, 7.84, 10.303], [2.16, 9.079, 7.543], [0.265, 2.458, 6.582], [9.608, 6.411, 8.365], [4.755, 3.789, 8.134], [6.822, 3.954, 9.83], [3.43, 5.794, 15.308], [0.624, 10.278, 11.006], [3.973, 8.956, 5.735], [10.054, 5.596, 12.378], [6.451, 1.424, 6.654], [5.128, 8.738, 12.504], [3.215, 2.788, 10.758], [10.213, 9.863, 7.213], [0.249, 5.467, 10.921], [0.845, 3.978, 10.564], [1.187, 9.284, 5.136], [5.561, 6.152, 9.071], [8.148, 8.471, 15.435], [9.506, 5.06, 7.467], [9.581, 5.88, 9.874], [3.735, 4.102, 11.533], [5.422, 9.258, 8.053], [1.712, 4.614, 7.193], [3.032, 2.526, 6.46], [6.487, 8.022, 6.004], [5.645, 2.652, 5.942], [4.03, 6.5, 9.483], [9.346, 2.083, 5.916], [3.34, 6.514, 8.033], [2.411, 8.58, 6.007], [6.914, 4.845, 7.201], [8.677, 2.218, 14.946], [8.411, 7.38, 7.74], [0.528, 9.616, 9.572], [5.037, 7.223, 20.083], [1.704, 2.6, 10.229], [0.404, 7.352, 8.136], [8.251, 6.157, 5.417], [1.647, 2.975, 7.215], [6.047, 0.08, 5.851], [2.398, 7.77, 11.471], [5.942, 1.275, 8.187], [6.721, 4.488, 11.388], [10.173, 9.781, 5.592], [6.001, 10.398, 9.093], [8.738, 3.546, 5.433], [4.758, 0.844, 13.003], [0.667, 8.96, 8.157], [7.69, 4.12, 12.624], [1.598, 9.201, 11.789], [8.633, 9.909, 16.15], [1.49, 0.488, 16.083], [1.598, 4.729, 22.157], [8.595, 4.723, 22.163], [-0.154, 0.588, 21.865], [-0.148, 7.312, 23.258], [6.681, 8.487, 19.642], [5.045, 9.801, 19.976], [6.85, 5.838, 21.878], [8.621, 0.293, 18.179], [6.85, 0.589, 21.872], [5.101, 6.169, 23.689], [-0.169, 3.309, 21.674], [3.348, 2.06, 23.258], [8.588, 9.464, 19.929], [1.596, 0.92, 23.675], [1.56, 4.398, 19.966], [5.095, 3.357, 23.642], [1.728, 7.276, 19.51], [1.607, 8.612, 23.621], [3.366, 8.562, 21.669], [-0.157, 2.061, 23.257], [-0.064, 9.778, 18.122], [3.356, 7.315, 23.257], [4.896, 0.17, 16.004], [8.602, 8.61, 23.635], [6.711, 4.445, 17.887], [1.602, 6.173, 23.681], [1.59, 3.359, 23.624], [5.102, 9.974, 22.153], [0.042, 8.411, 19.589], [8.598, 0.914, 23.683], [3.351, 0.589, 21.863], [5.106, 8.611, 23.633], [6.915, 3.212, 19.539], [4.988, 0.474, 18.121], [5.101, 4.724, 22.166], [2.95, 9.776, 14.254], [3.309, 3.134, 19.467], [8.458, 1.86, 19.527], [5.178, 5.819, 18.603], [5.093, 0.914, 23.68], [5.276, 2.001, 19.417], [9.893, 6.955, 18.458], [6.846, 2.061, 23.265], [3.312, 1.79, 17.851], [8.597, 9.974, 22.156], [3.589, 4.53, 18.108], [8.605, 6.167, 23.687], [3.356, 3.31, 21.676], [1.162, 3.98, 15.373], [3.354, 5.836, 21.873], [1.64, 0.524, 18.19], [-0.292, 1.821, 17.682], [5.165, 4.45, 20.102], [8.593, 4.478, 19.953], [8.589, 3.358, 23.64], [6.844, 3.307, 21.68], [1.6, 9.978, 22.149], [6.745, 9.763, 18.113], [-0.152, 5.835, 21.872], [3.394, 8.368, 19.523], [3.872, 7.165, 17.867], [-0.152, 3.192, 19.513], [8.085, 7.151, 16.324], [7.045, 6.82, 18.678], [2.948, 7.23, 12.908], [8.513, 5.741, 17.722], [3.304, 9.79, 18.062], [-0.154, 8.56, 21.672], [6.854, 7.314, 23.264], [10.018, 3.19, 16.124], [6.856, 8.559, 21.674], [8.442, 8.204, 11.286], [4.778, 7.891, 14.335], [7.116, 1.509, 17.158], [3.714, 1.207, 14.757], [6.003, 6.376, 13.91], [0.988, 9.425, 14.845], [7.088, 10.423, 12.187], [1.653, 9.772, 20.018], [6.895, 6.099, 11.247], [3.568, 5.312, 10.488], [1.36, 7.732, 15.77], [9.161, 8.288, 14.174], [5.54, 2.432, 14.973], [9.602, 10.463, 11.526], [6.727, 4.328, 14.77], [7.106, 0.904, 15.206], [8.237, 6.728, 12.664], [1.505, 1.951, 19.616], [8.713, 4.677, 15.931], [-0.243, 4.371, 17.853], [1.91, 5.545, 14.109], [1.79, 5.944, 17.591], [5.274, 3.98, 11.966]]}, "run_times": ["melt and quench of 2 cells with the learned potential PET-MAD, 64 runs (167 atoms): 2,121 to 5,614 s each on 4 vCPUs (AMD EPYC, Intel Xeon).", "r²SCAN relaxation, 128 runs (167 atoms): 525 to 2,650 s each on 16 vCPUs (AMD EPYC, Intel Xeon).", "HSE06 single point, 4 runs (167 atoms): 605 to 1,013 s each on 16 vCPUs (AMD EPYC)."]}